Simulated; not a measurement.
{"formula": "C24H40FeN2O4", "space_group": "P-1", "property": "refractive index and optical absorption", "method": {"name": "r²SCAN+rVV10 by independent particles, moved to HSE06's gap, without excitons, local fields, phonons or spin–orbit coupling", "program": "dft"}, "notes": ["The onsets rest on HSE06's gap, which is too narrow in such crystals, and leave out excitons, which lower a real edge and so take back much of that error, or reverse it. In our two tests, that gap lay 0.3 and 0.4 eV above the measured edge of absorption.", "Coordinates of k are in the reciprocal axes of the conventional cell.", "The remaining notes are on the crystal's structure and ground state.", "In a crystal of molecules, the gap in r²SCAN+rVV10 was typically 35 to 45% narrower than by G₀W₀ in our tests."], "caution": "Some of these results are doubtful; see the notes after them.", "values": {"refractive_index_at_long_wavelengths": 1.62, "electronic_permittivity": 2.64, "refractive_index_at_589_nm": 1.64, "refractive_index_at_589_nm_by_polarisation": {"at 47° from c": 1.63, "at 35° from b": 1.63, "at 46° from a": 1.67}, "birefringence_at_long_wavelengths": 0.033, "birefringence_at_589_nm": 0.042, "abbe_number": 47, "onset_of_direct_absorption_at_1_per_μm_eV": 5.38, "onset_above_band_gap_eV": 0.64, "onset_of_direct_absorption_at_10_per_μm_eV": 5.43, "direct_absorption_at_589_nm_per_μm": 0, "efficiency_of_an_ideal_solar_cell_0.5_μm_thick_by_direct_absorption_percent": 0.0}, "structure": {"cell": {"a": 6.305, "b": 9.295, "c": 10.395, "alpha": 87.74, "beta": 103.1, "gamma": 89.72}, "sites": [["N", "2i", 0.2036, 0.5597, 0.9001], ["H", "2i", 0.0172, 0.4409, 0.7487], ["H", "2i", 0.0858, 0.8329, 0.8016], ["H", "2i", 0.0611, 0.6134, 0.9079], ["H", "2i", 0.1356, 0.597, 0.6955], ["H", "2i", 0.1656, 0.1144, 0.7899], ["H", "2i", 0.1597, 0.7428, 0.1358], ["H", "2i", 0.1683, 0.3074, 0.5778], ["H", "2i", 0.1752, 0.8068, 0.5539], ["H", "2i", 0.2314, 0.4771, 0.9733], ["H", "2i", 0.2974, 0.4637, 0.5356], ["H", "2i", 0.3167, 0.9594, 0.5162], ["H", "2i", 0.3344, 0.6325, 0.9161], ["H", "2i", 0.3273, 0.178, 0.4048], ["H", "2i", 0.3536, 0.8947, 0.6825], ["H", "2i", 0.3829, 0.321, 0.8142], ["H", "2i", 0.3392, 0.6669, 0.3887], ["H", "2i", 0.4694, 0.3309, 0.3721], ["H", "2i", 0.4413, 0.9378, 0.0795], ["H", "2i", 0.4767, 0.8223, 0.3568], ["H", "2i", 0.5058, 0.4789, 0.7698], ["Fe", "1a", 0, 0, 0], ["C", "2i", 0.0231, 0.067, 0.8147], ["C", "2i", 0.0197, 0.0829, 0.1792], ["C", "2i", 0.1487, 0.8578, 0.1459], ["C", "2i", 0.1661, 0.504, 0.7653], ["C", "2i", 0.2203, 0.1009, 0.1376], ["C", "2i", 0.3204, 0.3679, 0.6029], ["C", "2i", 0.2999, 0.9607, 0.1178], ["C", "2i", 0.316, 0.2381, 0.1025], ["C", "2i", 0.331, 0.8622, 0.5806], ["C", "2i", 0.3572, 0.4151, 0.7451], ["C", "2i", 0.4818, 0.2338, 0.437], ["C", "2i", 0.5071, 0.2757, 0.5795], ["O", "2i", 0.2063, 0.3542, 0.0993], ["O", "2i", 0.5005, 0.232, 0.0761]], "relaxed_in": "r²SCAN+rVV10", "starting_structure": "a measured one from the Crystallography Open Database"}, "ground_state": {"method": "r²SCAN+rVV10", "program": "dft", "energy_above_hull_meV_per_atom": 102, "magnetic_order": "none"}, "notes_on_the_results": {"notes": ["The shift to HSE06's gap, of 1.73 eV, is probably set by d or f levels. It would then be false for the other transitions, and this spectrum far from the real one.", "Every transition is moved up by 1.73 eV, which makes the least direct gap 4.75 eV, as in HSE06. That is also its band gap, to within 0.02 eV.", "The transition across r²SCAN+rVV10's least direct gap, at the zone-boundary point k = (0.5, 0, 0), is forbidden or nearly so: its Kane energy 2|p|²/m is under 0.01 eV. The first transition at that point whose mean Kane energy is 1 eV or more lies 1.76 eV higher.", "Direct absorption that is under 1 per μm, but can still matter in a thick piece, begins at the least direct gap of 4.75 eV.", "Some polarisation reaches 1 per μm at 5.36 eV, and each has done so by 6.24 eV. But they don't all reach it at once until 6.66 eV.", "Up to 12 eV, the mean ε₂, smoothed by 0.1 eV, has 7 peaks, of which the lowest in energy and the most prominent are 1.2 at 5.5 eV, 1.9 at 6.6 eV, 2.4 at 7.0 eV and 2.1 at 7.7 eV.", "If this gap lies between the filled and the empty d levels of Fe, HSE06 may overstate it, since in pyrite it sets such levels over 1 eV farther apart than GW does (Zhang and Jiang, 2021, Front. Chem. 9, 747972). The onsets would then be too high, and the index too low.", "The remaining notes are on the crystal's structure and ground state.", "Its volume ends 8% smaller than in the measured structure from which it began. The calculation leaves out thermal and zero-point expansion."], "on_the_method": {"known_error": "In our test on pyrite, in which so large a shift was set by d levels, this method put the edge of absorption over 1 eV too high."}}, "run_times": {"this_property": ["HSE06 single point with band energies (71 atoms, 12 k-points, bands at 6 k-points): 34 s on 16 vCPUs (Intel Xeon).", "r²SCAN+rVV10 single point with independent-particle optics (71 atoms, 32 k-points, 253 bands, k·p interpolation between the k-points): 74 s on 16 vCPUs (Intel Xeon).", "r²SCAN+rVV10 single point with independent-particle optics (71 atoms, 32 k-points, 1 k-point for the optics, 100 empty bands): 53 s on 16 vCPUs (Intel Xeon).", "Together these used 43 vCPU-minutes."]}}